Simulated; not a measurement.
{"formula": "FeTi5N6", "space_group": "C2/m", "property": "orbital make-up of the electronic states", "method": {"name": "r²SCAN, with Löwdin's projections of the states", "program": "our DFT code", "known_error": "In our tests on 61 crystals, our DFT code and VASP agreed within 0.05 eV on a centre and 1 point on a share nine times in ten, but another choice of orbitals often changes a share by 10 to 60% of itself, and typically moves a centre by 0.1 eV, or by 0.3 for an early metal's d and 0.7 for a metal's p."}, "notes": ["Our DFT code projects the states on free atoms' orbitals, made orthogonal by Löwdin's method, and our own script averages over energy, so counts and shares are approximate.", "A shell's centre is the mean energy of the middle 80% of its filled states, over all its element's atoms, and its marks are the means around their 10% and 90% points. Its count includes its share of the bonds, so a formally empty shell has one too.", "What a shell has below the lowest energy that is counted, as in the 2s bands of N, O and F, is left out, so its count can be short.", "Energies are from the Fermi level, and states are counted down to −12 eV. A shell may have gaps between its marks, so its centre is a mean and needn't be a level. Weight in a distant band can pull a mark far out, and the centre too.", "Densities of states are of both spins, and are converged to about 5%, except beside narrow peaks and in dips. Those at the Fermi level are averaged over about 0.1 eV, so beside a steep edge they take in its tail.", "The rest of the states lies in shells that aren't named, such as most elements' outer s, or in no orbital, as between the atoms. Most metals' empty p shells aren't projected on, so their neighbours' counts and shares take in part of that weight.", "The remaining notes are on the crystal's structure and ground state.", "r²SCAN can give a metal moments that are too large, or that the real one lacks, and can choose the wrong order."], "caution": "The crystal's structure or ground state is in some doubt; see the notes after the results.", "structure": {"cell": {"a": 5.184, "b": 8.972, "c": 5.185, "beta": 109.52}, "sites": [["Fe", "2a", 0, 0, 0], ["Ti", "2d", 0, 0.5, 0.5], ["Ti", "4g", 0, 0.3348, 0], ["Ti", "4h", 0, 0.1621, 0.5], ["N", "4i", 0.2547, 0, 0.7479], ["N", "8j", 0.2457, 0.3305, 0.7453]], "relaxed_in": "r²SCAN", "starting_structure": "a calculated one from the Alexandria database"}, "values": {"filled_shells": {"Fe 3d": {"electrons_per_atom": 6.3, "centre_eV": -3.76, "lower_mark_eV": -6.4, "upper_mark_eV": -0.8}, "Ti 3d": {"electrons_per_atom": 2.4, "centre_eV": -4.14, "lower_mark_eV": -6.9, "upper_mark_eV": -0.4}, "N 2p": {"electrons_per_atom": 4.2, "centre_eV": -5.33, "lower_mark_eV": -7.1, "upper_mark_eV": -3.0}}, "states_at_the_fermi_level_per_eV_per_atom": 0.39, "mean_states_per_eV_per_atom_in_ranges_from_the_fermi_level": {"−1.5 to 0 eV": 0.29, "−0.3 to 0 eV": 0.39, "0 to 0.3 eV": 0.38, "0 to 1.5 eV": 0.64}, "shares_at_the_fermi_level_percent": {"Ti 3d": 66, "Fe 3d": 19, "N 2p": 13, "the rest": 2}, "states_at_the_fermi_level_per_eV_per_atom_of_its_element": {"Fe 3d": 0.88, "Ti 3d": 0.61, "N 2p": 0.1}}, "ground_state": {"method": "r²SCAN", "program": "our DFT code", "energy_above_hull_meV_per_atom": 34, "magnetic_order": "ferromagnetic", "kind_of_order_is_decided_in_this_method": false}, "notes_on_the_results": {"notes": ["Within 1.5 eV of the Fermi level the density of states, per eV and atom and averaged over about 0.1 eV, is highest (1.10) at the upper end of that range. Within 1.5 eV of the Fermi level it is lowest (0.17) at −1.10 eV.", "The remaining notes are on the crystal's structure and ground state.", "The magnetic order is undecided, since the lowest states are too close to rank with confidence."]}, "run_times": {"this_property": ["Our DFT code, r²SCAN single point with density of states, 2 runs (12 atoms, 3,150-point k-mesh for the density of states, spin-polarised): 90 s (448 k-points) and 3.0 min (1,859 k-points) on 16 vCPUs (AMD EPYC)."]}}